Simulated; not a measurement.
{"formula": "C11H15NO2", "space_group": "P2_1", "property": "band gap", "method": {"name": "HSE06, without phonons or spin–orbit coupling, but for the values that name the coupling", "program": "dft", "known_error": "In our tests on crystals of molecules or rare-gas atoms, HSE06's gap was 2 to 4.6 eV narrower than our G₀W₀'s and 3.8 narrower than one measured band gap, though 0.3 above one edge of absorption."}, "notes": ["Coordinates of k are in the reciprocal axes of the conventional cell."], "structure": {"cell": {"a": 5.741, "b": 6.615, "c": 12.637, "beta": 98.27}, "sites": [["C", "2a", 0.038, 0, 0.3858], ["C", "2a", 0.0404, 0.2242, 0.1147], ["C", "2a", 0.0354, 0.608, 0.7089], ["C", "2a", 0.0976, 0.4971, 0.5322], ["C", "2a", 0.2228, 0.7517, 0.9131], ["C", "2a", 0.2471, 0.7199, 0.7186], ["C", "2a", 0.2674, 0.0691, 0.8019], ["C", "2a", 0.3113, 0.6002, 0.5428], ["C", "2a", 0.3251, 0.8429, 0.8181], ["C", "2a", 0.3826, 0.7099, 0.6355], ["C", "2a", 0.4079, 0.169, 0.7235], ["H", "2a", 0.0372, 0.4111, 0.4604], ["H", "2a", 0.1116, 0.1574, 0.0473], ["H", "2a", 0.0784, 0.0873, 0.7729], ["H", "2a", 0.119, 0.3757, 0.1281], ["H", "2a", 0.2018, 0.9156, 0.3933], ["H", "2a", 0.2565, 0.0389, 0.2235], ["H", "2a", 0.2553, 0.8517, 0.9825], ["H", "2a", 0.3, 0.31, 0.8997], ["H", "2a", 0.3803, 0.3321, 0.7236], ["H", "2a", 0.3506, 0.1158, 0.6423], ["H", "2a", 0.4212, 0.5959, 0.4801], ["H", "2a", 0.404, 0.6374, 0.2544], ["H", "2a", 0.4607, 0.587, 0.9993], ["H", "2a", 0.4508, 0.2903, 0.3558], ["H", "2a", 0.5171, 0.8337, 0.8375], ["O", "2a", 0.3187, 0.1625, 0.9048], ["O", "2a", 0.3314, 0.561, 0.9408], ["N", "2a", 0.0914, 0.0938, 0.2069]], "relaxed_in": "r²SCAN+rVV10", "starting_structure": "a measured one from the Crystallography Open Database"}, "values": {"band_gap_eV": 4.21, "gap_type": "direct", "valence_top_at": "zone-boundary point k = (0.5, 0, −0.5)", "conduction_bottom_at": "zone-boundary point k = (0.5, 0, −0.5)", "least_direct_gap_eV": 4.21, "band_gap_with_spin_orbit_eV": 4.21}, "ground_state": {"method": "r²SCAN+rVV10", "program": "dft", "energy_above_hull_meV_per_atom": 141, "band_gap_eV": 3.41, "magnetic_order": "none"}, "notes_on_the_results": {"notes": ["Spin–orbit coupling doesn't change the gap in r²SCAN on this structure, and so is taken not to change HSE06's."]}, "run_times": {"this_property": ["HSE06 single point with band energies (58 atoms, 18 k-points, bands at 6 k-points): 27 s on 16 vCPUs (AMD EPYC).", "r²SCAN single point, 2 runs (58 atoms): 7 s (24 k-points) and 15 s (96 k-points) on 16 vCPUs (AMD EPYC).", "r²SCAN single point with band energies, 2 runs (58 atoms, 24 k-points): 13 s (bands at 17 k-points) and 28 s (bands at 75 k-points) on 16 vCPUs (AMD EPYC).", "r²SCAN+SOC single point with band energies (58 atoms, 24 k-points, with a search for the band edges over many further k-points): 91 s on 16 vCPUs (AMD EPYC).", "Together these used 48 vCPU-minutes.", "Of these, the runs added for a study of the band edges with spin–orbit coupling (methods run: r²SCAN, r²SCAN+SOC) used 41 vCPU-minutes.", "A calculation may also rest on runs that weren't added for it."]}}